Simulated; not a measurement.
{"title": "Ir dissolved in TiC", "series": ["Guests in TiC, between the sites", "Guests in TiC, on the C site", "Guests in TiC, on the Ti site", "Ir in conducting carbides, between the sites", "Ir in conducting carbides, on a metal's site", "Ir in conducting carbides, on a non-metal's site"], "method": "Plane-wave PAW DFT in our DFT code, in a neutral periodic cell of the ideal crystal, of fixed size, at 0 K, with no zero-point energy or spin–orbit coupling. The learned potential PET-OMat-S 1.0 proposed starting structures, and gives none of the values. r²SCAN relaxed them with quicker settings: a 2×2×2 k-mesh, a smearing of 0.2 eV, coarser grids, larger cores for a host's late metals, and plane waves that fade out around 390 eV. r²SCAN's energies are single points at those structures, on a 6×6×6 mesh (interpolated from a coarser one) with that cutoff at 570 eV and a search for lower electronic and magnetic states, and are extrapolated from a smearing of 0.1 eV to none. PBEsol, RPBE and optB86b-vdW gave single points on the coarse mesh, with spin only where r²SCAN has moments and with those structures stretched to each one's own lattice, and take r²SCAN's correction for the mesh.", "definitions": "A solution energy is that of putting one guest atom in the crystal, and is positive where that costs energy. The guest comes from face-centred cubic Ir. A removed host atom goes to a reservoir at either of two limits. Each is where the host meets that pure element (hexagonal close-packed Ti; diamond) or, if that comes first, where the other element's vacancies cost nothing. Each method has its own limits, which are named as in r²SCAN. These are outer bounds, which ignore antisites, the host's other compounds and any that the guest would form. A relaxation volume is by how much the defect would swell a free crystal, from the cell's pressure. The strain energy is roughly what that swelling would take off the solution energy, and hasn't been taken off. A route's highest saddle includes the making of any vacancy, and so is its activation energy in equilibrium, along its easiest direction. Routes and sites that aren't listed aren't compared, and may be lower.", "known_errors": "These solution energies haven't been checked against measurements. Interstitials' barriers in compounds haven't been checked against measurements. In compounds, activation energies were on average 51% off the measured ones, and 9 of 10 were too high. That misses our mark for the values. In tests, a final mesh 1.6 times as dense moved 9 solution energies by 0.03 eV on average (0.9% of their size, and 0.06 eV at most). Cells of twice the size moved 15 solution energies by 0.05 eV on average (1.4% of their size, and 0.19 eV at most). VASP in our DFT code's place moved 9 solution energies by 0.01 eV on average (0.3% of their size, and 0.03 eV at most).", "host": {"name": "TiC", "structure": "rock salt", "space_group": "Fm-3m (225)", "r²SCAN lattice constants, Å": [4.328, 4.328, 4.328], "r²SCAN bulk modulus, GPa": 263, "supercell": "128 sites, at least 12.24 Å from their images", "formation energy, eV per atom": {"r²SCAN": -1.04, "PBEsol": -0.93, "RPBE": -0.88, "optB86b-vdW": -0.97}, "r²SCAN mean Bader charges, e": {"Ti": 1.79, "C": -1.79}, "r²SCAN chemical potentials, in eV from the pure elements'": {"Ti-rich (where C vacancies cost nothing)": {"Ti": -1.29, "C": -0.8}, "C-rich": {"Ti": -2.09, "C": 0.0}}}, "sites": {"on the Ti site": {"solution energy, eV": {"against pure Ti": {"r²SCAN": 3.79, "PBEsol": 3.6, "RPBE": 3.53, "optB86b-vdW": 3.68}, "Ti-rich (where C vacancies cost nothing)": {"r²SCAN": 2.5, "PBEsol": 2.42, "RPBE": 2.27, "optB86b-vdW": 2.61}, "C-rich": {"r²SCAN": 1.7, "PBEsol": 1.75, "RPBE": 1.77, "optB86b-vdW": 1.75}}, "agreement": "r²SCAN, PBEsol, RPBE and optB86b-vdW put its value against pure Ti from 3.53 to 3.79 eV, a spread of 7% of r²SCAN's value.", "in r²SCAN": {"guest's nearest atoms' distances, Å": {"C": [2.18, 2.18, 2.18, 2.18, 2.19, 2.19]}, "guest's Bader charge, e": 0.61, "guest's Bader volume, Å³": 13.9, "guest's moment, μB": 0.0, "relaxation volume, Å³": -0.7, "those distances in the perfect crystal, Å": {"C": [2.16, 2.16, 2.16, 2.16, 2.16, 2.16]}, "guest's distance from the site, Å": 0.0, "largest move of a host atom, Å": 0.02, "strain energy of the fixed cell, eV": 0.0, "atoms around the guest (x y z from it, Å)": "C -2.18 0.00 0.00; C 0.00 -2.18 0.00; C 0.00 0.00 -2.18; C 0.00 0.00 2.18; C 0.00 2.19 0.00; C 2.19 0.00 0.00; Ti -2.16 -2.16 0.00; Ti -2.16 0.00 -2.16; Ti -2.16 0.00 2.16; Ti 0.00 -2.16 -2.16; Ti 0.00 -2.16 2.16; Ti 0.00 2.16 -2.16; Ti -2.16 2.16 0.00; Ti 2.16 -2.16 0.00; Ti 2.16 0.00 -2.16; Ti 0.00 2.16 2.16; Ti 2.16 2.16 0.00; Ti 2.17 0.00 2.16"}}, "on the C site": {"solution energy, eV": {"against pure C": {"r²SCAN": 5.84, "PBEsol": 5.84, "RPBE": 5.45, "optB86b-vdW": 5.8}, "Ti-rich (where C vacancies cost nothing)": {"r²SCAN": 5.04, "PBEsol": 5.17, "RPBE": 4.95, "optB86b-vdW": 4.94}, "C-rich": {"r²SCAN": 5.84, "PBEsol": 5.84, "RPBE": 5.45, "optB86b-vdW": 5.8}}, "agreement": "r²SCAN, PBEsol, RPBE and optB86b-vdW put its value against pure C from 5.45 to 5.84 eV, a spread of 7% of r²SCAN's value.", "in r²SCAN": {"guest's nearest atoms' distances, Å": {"Ti": [2.24, 2.24, 2.24, 2.76, 2.76, 2.76, 2.89], "C": [2.4, 2.4, 2.4]}, "guest's Bader charge, e": -1.04, "guest's Bader volume, Å³": 18.5, "guest's moment, μB": 0.0, "relaxation volume, Å³": 16.5, "those distances in the perfect crystal, Å": {"Ti": [2.16, 2.16, 2.16, 2.16, 2.16, 2.16]}, "guest's distance from the site, Å": 0.79, "largest move of a host atom, Å": 0.42, "strain energy of the fixed cell, eV": 0.17, "atoms around the guest (x y z from it, Å)": "Ti -2.07 0.61 0.61; Ti 0.61 0.61 -2.07; Ti 0.61 -2.07 0.61; C -1.66 0.49 -1.66; C -1.66 -1.66 0.50; C 0.50 -1.66 -1.66; Ti 0.45 2.68 0.45; Ti 0.45 0.45 2.68; Ti 2.68 0.45 0.45; Ti -1.67 -1.67 -1.67; C -1.75 2.66 0.48; C 0.48 2.66 -1.75; C -1.75 0.48 2.66; C 2.66 0.48 -1.75; C 0.48 -1.75 2.66; C 2.66 -1.75 0.48"}}, "added, as an interstitial": {"solution energy, eV": {"r²SCAN": 7.81, "PBEsol": 7.66, "RPBE": 7.3, "optB86b-vdW": 7.74}, "agreement": "r²SCAN, PBEsol, RPBE and optB86b-vdW put it from 7.30 to 7.81 eV, a spread of 7% of r²SCAN's value.", "in r²SCAN": {"form": "The guest is on a site of C, 0.63 Å from its centre. An atom of C (2.0 Å from the guest) lies off the sites, 1.52 Å from an atom of C.", "guest's nearest atoms' distances, Å": {"C": [2.03, 2.43, 2.58, 2.58], "Ti": [2.28, 2.28, 2.36]}, "guest's Bader charge, e": -0.66, "guest's Bader volume, Å³": 17.0, "guest's moment, μB": 0.0, "relaxation volume, Å³": 22.3, "atoms around the guest (x y z from it, Å)": "C 1.25 1.25 1.02; Ti -2.16 0.49 -0.54; Ti 0.50 -2.16 -0.54; Ti 0.21 0.21 2.34; C -1.69 -1.69 -0.42; C -1.83 0.36 1.79; C 0.36 -1.83 1.79; Ti 0.35 0.35 -2.64; Ti 0.35 2.63 -0.49; Ti 2.63 0.35 -0.49; C 0.46 2.33 1.74; C 2.33 0.46 1.74; Ti -1.80 -1.80 1.75; C -1.85 2.55 -0.42; C 2.55 -1.85 -0.42; C -1.86 0.38 -2.60; C 0.38 -1.86 -2.60", "strain energy of the fixed cell, eV": 0.32}}}, "compared": {"Ti-rich (where C vacancies cost nothing)": {"lowest of these sites": {"r²SCAN": "Ti site", "PBEsol": "Ti site", "RPBE": "Ti site", "optB86b-vdW": "Ti site"}, "each route's highest saddle over the guest on its lowest site, eV": {"as an interstitial": {"r²SCAN": 6.89, "PBEsol": 6.91, "RPBE": 6.54, "optB86b-vdW": 6.64}, "by Ti vacancies": {"r²SCAN": 10.93, "PBEsol": 10.83, "RPBE": 9.65, "optB86b-vdW": 10.9}, "by C vacancies": {"r²SCAN": 4.58, "PBEsol": 4.66, "RPBE": 4.44, "optB86b-vdW": 4.32}}, "lowest of these routes": {"r²SCAN": "by C vacancies", "PBEsol": "by C vacancies", "RPBE": "by C vacancies", "optB86b-vdW": "by C vacancies"}}, "C-rich": {"lowest of these sites": {"r²SCAN": "Ti site", "PBEsol": "Ti site", "RPBE": "Ti site", "optB86b-vdW": "Ti site"}, "each route's highest saddle over the guest on its lowest site, eV": {"as an interstitial": {"r²SCAN": 7.69, "PBEsol": 7.58, "RPBE": 7.05, "optB86b-vdW": 7.5}, "by Ti vacancies": {"r²SCAN": 10.13, "PBEsol": 10.16, "RPBE": 9.15, "optB86b-vdW": 10.04}, "by C vacancies": {"r²SCAN": 6.98, "PBEsol": 6.66, "RPBE": 5.94, "optB86b-vdW": 6.9}}, "lowest of these routes": {"r²SCAN": "by C vacancies", "PBEsol": "by C vacancies", "RPBE": "by C vacancies", "optB86b-vdW": "by C vacancies"}}}, "run_times": ["r²SCAN relaxation of the perfect supercell, in our DFT code (128 atoms): 61 s on 16 vCPUs (AMD EPYC).", "r²SCAN single points at the full cutoff, on the fine mesh with a search for lower electronic states, and on the coarse mesh, in our DFT code (128 atoms): 1,262 s on 32 vCPUs (Intel Xeon).", "single points in PBEsol, RPBE, optB86b-vdW, in our DFT code (128 atoms): 660 s on 8 vCPUs (Intel Xeon).", "relaxations of a reference crystal or molecule in each functional, in our DFT code, 8 runs (1 to 8 atoms): 8 to 30 s each on 8 vCPUs (AMD EPYC).", "a search for single sites' forms with the learned potential PET-OMat-S 1.0, which only proposes structures, 2 runs (128 atoms): 49 to 62 s each on 4 vCPUs (Intel Xeon).", "r²SCAN relaxations of one site, in our DFT code, 2 runs (128 atoms): 279 to 293 s each on 8 vCPUs (AMD EPYC 9755, Intel Xeon Platinum 8488C).", "r²SCAN single points at the full cutoff, on the fine mesh with a search for lower electronic states, and on the coarse mesh, in our DFT code, 7 runs (128 to 129 atoms): 34 to 40 s each on one H100.", "single points in PBEsol, RPBE, optB86b-vdW, in our DFT code, 3 runs (128 to 129 atoms): 12 to 28 s each on one H100.", "a search for forms and paths with the learned potential PET-OMat-S 1.0, which only proposes structures (129 atoms): 1,516 s on 8 vCPUs (AMD EPYC).", "a stretch of the search for the lowest path, which is many r²SCAN relaxations and elastic bands, in our DFT code (129 atoms): 296 s on one H100."]}